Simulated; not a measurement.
{"formula": "MgNi4Zn3", "space_group": "P4/mmm", "property": "electric field gradients and quadrupole couplings", "method": {"name": "r²SCAN", "program": "our DFT code", "known_error": "In our tests on 74 crystals, 83 quadrupole couplings of various elements lay typically 10% from the measured ones, and within 25% four times in five, though small ones can be far off."}, "notes": ["The gradients are for atoms at rest. Vzz is the tensor's principal value of largest size. A coupling is the size of eQVzz/h, for the isotope's tabulated quadrupole moment Q (Stone, IAEA, INDC(NDS)-0833, 2021). A site's number counts its element's sites in the structure's order.", "The gradient at Ni is less sure than the known error says. In our repeats of gradients over 0.3 × 10²¹ V/m² that passed our other checks, our DFT code's and VASP's sizes differed by over a quarter at 17 of 48 sites of Ni and 12 of 44 of Ir, against 4% of all others."], "caution": "Some of these results are doubtful; see the notes after them.", "structure": {"cell": {"a": 3.866, "c": 6.413}, "sites": [["Mg", "1a", 0, 0, 0], ["Ni", "4i", 0, 0.5, 0.2605], ["Zn", "1b", 0, 0, 0.5], ["Zn", "1c", 0.5, 0.5, 0], ["Zn", "1d", 0.5, 0.5, 0.5]], "relaxed_in": "r²SCAN", "starting_structure": "a calculated one from the Alexandria database"}, "values": {"sites": {"Mg": {"Vzz_1e21_V_per_m2": -0.37, "asymmetry": 0.0, "isotope": "25Mg", "quadrupole_coupling_size_MHz": 1.76, "highest_NQR_line_MHz": 0.529}, "Ni": {"Vzz_1e21_V_per_m2": 1.68, "asymmetry": 0.26, "isotope": "61Ni", "quadrupole_coupling_size_MHz": 6.57, "highest_NQR_line_MHz": 3.32}, "Zn1": {"Vzz_1e21_V_per_m2": -1.82, "asymmetry": 0.0, "Vzz_axis": "along c", "isotope": "67Zn", "quadrupole_coupling_size_MHz": 5.37, "highest_NQR_line_MHz": 1.61}, "Zn2": {"Vzz_1e21_V_per_m2": -1.07, "asymmetry": 0.0, "Vzz_axis": "along c", "isotope": "67Zn", "quadrupole_coupling_size_MHz": 3.17, "highest_NQR_line_MHz": 0.95}, "Zn3": {"Vzz_1e21_V_per_m2": -0.83, "asymmetry": 0.0, "Vzz_axis": "along c", "isotope": "67Zn", "quadrupole_coupling_size_MHz": 2.44, "highest_NQR_line_MHz": 0.733}}}, "ground_state": {"method": "r²SCAN", "program": "our DFT code", "energy_above_hull_meV_per_atom": 20, "magnetic_order": "none"}, "notes_on_the_results": {"notes": ["At Mg and Ni, a coarser mesh of k-points may change the gradient by up to a quarter, or by 0.04 × 10²¹ V/m² where it is small."]}, "run_times": {"this_property": ["Our DFT code, r²SCAN single point with electric field gradients (8 atoms, 4,050 k-points): 18 s on 16 vCPUs (AMD EPYC).", "Our DFT code, r²SCAN single point with electric field gradients (8 atoms, 1,960 k-points): 31 s on 4 vCPUs (AMD EPYC).", "Together these used 6.9 vCPU-minutes."]}}